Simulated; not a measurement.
{"formula": "Ba4Sn3O10", "space_group": "I4/mmm", "property": "core-level shift in X-ray photoemission", "of": {"line": "O 1s", "reference": "IrO₂, in space group 136"}, "method": {"name": "r²SCAN without spin–orbit coupling, with a core electron taken out of one atom in a supercell of 153 atoms, and the valence electrons relaxed (ΔSCF). Our own script subtracts the reference crystal's result", "program": "VASP 6.6.1, with our DFT code and pydefect 0.10.1 for a charged supercell's images", "known_error": "In our tests on 16 lines of oxides with a gap, 11 shifts were 0.4 to 1.5 eV above the measured ones, by 1.1 on average, and the others, which were Ti's and those of the narrow-gap Bi₂O₂Se, were up to 0.8 below them."}, "notes": ["The hole leaves the supercell charged. The screening part includes a correction of +0.37 eV for its periodic images, with the electrons' permittivity of 4.2 that our DFT code gives in r²SCAN.", "Counted from the valence band's top, as the known error's measurements of such crystals are too, a shift tells as much of that top as of the atom's charge. Counted from the Fermi level, as most spectra are, the line would lie higher by up to that top's real distance from the conduction band. The top is r²SCAN's, whose error differs between kinds of state, so a small shift between two crystals with unlike tops may be the functional's.", "The sites of O are numbered as the structure lists them, and a value without a site is the mean over its atoms.", "A positive shift is a higher binding energy than the reference's. The initial-state part is from the level's depth in the ground state, and the screening part is positive where the hole is screened less well than in the reference. Satellites, vibrations and surfaces are left out.", "The level's depth is from the crystal's own cell, and the screening part from two runs of the supercell with the same settings, with the hole and without. There the hole's atom is a species of its own, and the others may have softer PAW files.", "The reference was calculated at its measured structure.", "The remaining notes are on the crystal's structure and ground state.", "The gap of an oxide of Zn, Cd, In or tetravalent Sn in r²SCAN is often half the real one."], "structure": {"cell": {"a": 4.143, "c": 29.83}, "sites": [["Ba", "4e", 0, 0, 0.2969], ["Ba", "4e", 0, 0, 0.4313], ["Sn", "2a", 0, 0, 0], ["Sn", "4e", 0, 0, 0.1387], ["O", "4c", 0, 0.5, 0], ["O", "4e", 0, 0, 0.0692], ["O", "4e", 0, 0, 0.2078], ["O", "8g", 0, 0.5, 0.1379]], "relaxed_in": "r²SCAN", "starting_structure": "a calculated one from the Alexandria database"}, "values": {"binding_energy_from_the_valence_band_top_eV": 527.77, "binding_energy_shift_eV": -2.23, "initial_state_part_eV": -3.71, "screening_part_eV": 1.48, "binding_energy_from_the_valence_band_top_by_site_eV": {"O1": 527.88, "O2": 527.83, "O3": 527.33, "O4": 527.9}, "binding_energy_shift_by_site_eV": {"O1": -2.12, "O2": -2.17, "O3": -2.67, "O4": -2.1}, "initial_state_part_by_site_eV": {"O1": -3.64, "O2": -3.7, "O3": -3.96, "O4": -3.64}, "screening_part_by_site_eV": {"O1": 1.53, "O2": 1.53, "O3": 1.3, "O4": 1.54}, "counted_from": "the valence band's top", "reference_counted_from": "the Fermi level"}, "ground_state": {"method": "r²SCAN", "program": "our DFT code", "energy_above_hull_meV_per_atom": 0, "magnetic_order": "none"}, "run_times": {"this_property": ["Our DFT code, r²SCAN DFPT permittivity and Born charges with their ground state (17 atoms, 81 k-points, further k-points of its own for the field's response): 11 s on 16 vCPUs (AMD EPYC).", "pydefect, image-charge correction: 1 s on 4 vCPUs (Intel Xeon).", "Its runs, timed or not, include those on its reference."]}}